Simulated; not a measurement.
{"formula": "Ba2GaSe4", "space_group": "P2_1/c", "property": "relaxed structure and ground state", "method": {"name": "PBE", "program": "VASP 6.6.1", "in_general": "The crystal is relaxed with density functional theory in VASP, a plane-wave PAW code, using PBE, a GGA functional, with spin. DFT starts from a learned potential's guess (PET-MAD or PET-OMat) where that lies near the starting structure, and from the starting structure too where the guess goes far. A few collinear magnetic orders are tried wherever a moment survives, and the relaxation keeps the starting symmetry unless such an order lowers it. All this is at 0 K, for perfectly ordered crystals, without zero-point energy, spin–orbit coupling, a Hubbard U or long-range dispersion forces. VASP gives the energies, forces and stresses, and our own optimiser moves the atoms and the cell, with the stress corrected for the finite cutoff."}, "values": {"volume_Å3_per_atom": 31.65, "density_g_per_cm3": 4.95, "formation_energy_eV_per_atom": -1.451, "band_gap_eV": 1.09, "least_direct_gap_eV": 1.09, "magnetic_order": "none"}, "structure": {"cell": {"a": 13.361, "b": 6.518, "c": 21.007, "beta": 104.31}, "sites": [["Ba", "4e", 0.0286, 0.2333, 0.1874], ["Ba", "4e", 0.119, 0.2396, 0.4617], ["Ba", "4e", 0.3552, 0.745, 0.4516], ["Ba", "4e", 0.3922, 0.2339, 0.2828], ["Ga", "4e", 0.1972, 0.6847, 0.5994], ["Ga", "4e", 0.3858, 0.1767, 0.5983], ["Se", "4e", 0.0795, 0.7284, 0.1637], ["Se", "4e", 0.1119, 0.7371, 0.4822], ["Se", "4e", 0.1862, 0.0509, 0.3253], ["Se", "4e", 0.1876, 0.0789, 0.8239], ["Se", "4e", 0.2283, 0.1877, 0.1254], ["Se", "4e", 0.3747, 0.6957, 0.1151], ["Se", "4e", 0.3834, 0.2468, 0.4858], ["Se", "4e", 0.4571, 0.7363, 0.3214]], "relaxed_in": "PBE", "starting_structure": "a calculated one from the Materials Project", "before_relaxation": {"space_group": "P2_1/c", "cell": {"a": 13.436, "b": 6.541, "c": 21.035, "beta": 104.29}, "sites": [["Ba", "4e", 0.0275, 0.2315, 0.1876], ["Ba", "4e", 0.1184, 0.2372, 0.462], ["Ba", "4e", 0.3542, 0.7432, 0.4515], ["Ba", "4e", 0.3932, 0.235, 0.2838], ["Ga", "4e", 0.1965, 0.6831, 0.5998], ["Ga", "4e", 0.3849, 0.1769, 0.5982], ["Se", "4e", 0.0793, 0.7272, 0.1644], ["Se", "4e", 0.1108, 0.735, 0.4827], ["Se", "4e", 0.1867, 0.0503, 0.3258], ["Se", "4e", 0.1879, 0.0802, 0.8251], ["Se", "4e", 0.2286, 0.1868, 0.1258], ["Se", "4e", 0.3726, 0.693, 0.1157], ["Se", "4e", 0.3837, 0.2453, 0.4857], ["Se", "4e", 0.4579, 0.7362, 0.3218]]}}, "notes_on_the_results": {"notes": ["Relaxed Ba₂GaSe₄: space group P2_1/c, 56 atoms in the primitive cell, 31.65 Å³ per atom, 4.95 g/cm³", "Neighbours: Ba1 has 9 Se at 3.26 to 3.76 Å. Ba2 has 8 Se at 3.24 to 3.57 Å. Ba3 has 8 Se at 3.33 to 3.70 Å [BaSe₈ triangular dodecahedron]. Ba4 has 7 Se at 3.30 to 3.50 Å. Ga1 and Ga2 have 4 Se at 2.38 to 2.50 Å [GaSe₄ tetrahedron, angles 100 to 127°]. Se1, Se7 and Se8 have 1 Ga at 2.38 to 2.41 Å and 4 Ba at 3.24 to 3.76 Å. Se2 has 1 Ga at 2.47 Å and 5 Ba at 3.28 to 3.59 Å. Se3 and Se4 have 1 Se at 2.41 Å and 5 Ba at 3.30 to 3.70 Å. Se5 has 2 Ga at 2.47 and 2.50 Å (114° apart) and 3 Ba (1 at 3.26, 1 at 3.42 and 1 at 3.50 Å). Se6 has 2 Ga at 2.44 and 2.46 Å (113° apart) and 2 Ba at 3.33 and 3.40 Å. The shortest Ba–Ga distance is 3.89 Å.", "Formation energy: −1.451 eV per atom, from bcc Ba (space group Im-3m), α-Ga (space group Cmce) and trigonal Se (space group P3_121).", "Magnetism: no moments survive from a start with parallel spins.", "Band gap (PBE): 1.09 eV, direct, at the zone-boundary point k = (0, 0.5, 0). Here k is in the reciprocal axes of the conventional cell."]}, "run_times": {"this_calculation": ["The learned potential PET-MAD, first guess at the structure, which DFT may not use (56 atoms): 14 s on 4 vCPUs (AMD EPYC).", "VASP, PBE single point, 2 runs (56 atoms): 6.4 min (4 k-points, spin-polarised, light settings) and 13 min (18 k-points) on 32 vCPUs.", "The learned potential PET-OMat, finite-difference Hessian to precondition DFT's relaxation (56 atoms): 16 s on 4 vCPUs (Intel Xeon).", "VASP, PBE relaxation (56 atoms, 4 k-points, 3 steps): 22 min on 32 vCPUs (AMD EPYC).", "VASP, PBE single point with band energies (56 atoms, 8 k-points, bands at 81 k-points): 94 min on 32 vCPUs (AMD EPYC).", "Together these used 73 vCPU-hours."]}}